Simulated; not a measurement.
{"material": "amorphous Zr₇₀Y₂₁Hf₉ oxide", "nominal_atomic_percent": {"Hf": 3.11, "O": 65.46, "Y": 7.25, "Zr": 24.18}, "how_its_cells_were_made": "The learned potential PET-MAD-S 1.6 cooled 6 melts of about 100 atoms (starting temperature 3700 to 4200 K) at 82 to 260 K/ps, with its pressure corrected to DFT's, to 45% of their starting temperature, and then to 300 K in a few ps. VASP, in r²SCAN+rVV10 without spin, then relaxed each glass's atoms and volume at 0 K. Springs kept the hot anions from pairing. So fast a quench leaves more disorder than a real glass has, and the composition may really crystallise or unmix.", "cell": "Number 6 of 6. One cell's values scatter about the glass's.", "atoms_in_the_cell": {"Hf": 3, "O": 66, "Y": 8, "Zr": 24}, "structure": {"method": "A learned potential's quench, last relaxed in r²SCAN+rVV10 by our DFT code.", "cubic_cell_side_angstrom": 10.883, "positions_angstrom": {"Hf": [[0.54, 10.17, 9.61], [1.52, 2.65, 10.07], [9.02, 8.07, 10.67]], "O": [[3.73, 4.09, 3.41], [7.6, 9.89, 0.22], [1.19, 4.18, 7.64], [10.21, 9.65, 0.47], [10.13, 8.21, 5.3], [1.44, 3.75, 4.89], [8.25, 1.32, 2.18], [0.1, 10.04, 7.45], [6.65, 9.65, 2.98], [1.61, 6.48, 10.39], [1.09, 9.76, 3.08], [10.7, 1.87, 3.27], [5.43, 1.89, 2.66], [2.32, 6.48, 7.83], [7.97, 7.14, 3.89], [10.08, 7.12, 1.47], [4.04, 7.68, 1.22], [6.98, 1.14, 5.01], [2.52, 9.63, 8.91], [4.4, 0.44, 8.3], [9.4, 10.81, 9.28], [5.0, 6.48, 3.69], [5.37, 2.48, 0.2], [1.52, 3.32, 1.31], [4.34, 4.75, 0.99], [7.2, 4.49, 0.46], [1.48, 1.28, 5.79], [1.36, 5.62, 2.45], [2.89, 1.48, 3.09], [7.32, 4.81, 8.88], [7.98, 8.21, 8.88], [2.88, 1.51, 0.29], [4.53, 5.57, 6.22], [0.13, 4.16, 9.93], [2.07, 9.94, 0.43], [0.08, 1.2, 0.03], [9.55, 2.86, 8.03], [9.56, 6.02, 10.15], [9.87, 1.19, 5.96], [4.88, 8.03, 7.54], [5.14, 9.22, 10.02], [5.11, 3.0, 5.26], [1.48, 1.1, 8.75], [9.66, 3.55, 5.02], [7.8, 7.52, 6.4], [8.33, 9.96, 6.74], [10.68, 8.18, 9.21], [6.9, 1.0, 7.94], [8.19, 2.22, 10.59], [3.24, 2.66, 6.95], [2.37, 9.44, 6.02], [4.7, 5.86, 9.12], [10.09, 5.7, 3.84], [4.51, 10.39, 1.36], [7.21, 5.0, 5.84], [9.17, 10.42, 4.06], [4.03, 9.62, 3.82], [9.76, 4.25, 1.61], [5.96, 9.45, 5.53], [5.29, 3.55, 8.13], [10.03, 6.29, 7.19], [7.33, 7.38, 0.83], [4.17, 0.71, 5.62], [7.09, 4.1, 3.13], [3.12, 3.76, 9.62], [2.52, 7.54, 3.51]], "Y": [[0.28, 7.56, 3.35], [6.31, 6.22, 7.53], [1.15, 0.83, 1.89], [0.29, 10.3, 5.2], [8.2, 5.83, 2.11], [6.32, 9.58, 7.94], [4.02, 8.06, 5.44], [3.46, 7.6, 9.42]], "Zr": [[5.42, 0.18, 3.92], [3.76, 10.75, 10.28], [8.85, 0.91, 7.69], [3.8, 2.81, 1.63], [8.77, 1.52, 4.2], [7.79, 9.01, 4.75], [3.1, 2.51, 4.83], [0.15, 3.91, 3.27], [8.98, 0.46, 0.4], [5.66, 4.75, 4.55], [3.51, 5.99, 2.43], [5.5, 4.28, 10.08], [8.82, 4.02, 9.8], [0.32, 5.5, 0.69], [6.06, 8.95, 1.09], [8.91, 5.99, 5.45], [5.35, 1.92, 7.0], [0.19, 2.89, 6.38], [6.97, 2.75, 1.55], [0.56, 5.93, 8.61], [3.35, 4.57, 7.72], [2.97, 9.17, 2.26], [9.54, 8.43, 7.45], [2.64, 0.13, 7.16]]}}, "density": {"method": "The volume that VASP's r²SCAN+rVV10 gave after the learned potential's quench.", "known_error": "It was 4% from the measured density (root mean square) in 45 oxide glasses and dense films.", "g_per_cm3": 5.79}, "thermal_conductivity": {"method": "Calculated by the harmonic theory of Allen and Feldman, in r²SCAN+rVV10 without spin, by our plane-wave PAW DFT code. That relaxed the cell's atoms again at its volume, to 0.003 eV/Å, and found its force constants by perturbation theory, at 500 eV and Γ. They were interpolated to 4×4×4 wavevectors, with the long-ranged forces of the Born charges. A mode's diffusivity sums its couplings to the others by the heat flux, and we gave that sum's delta function a Gaussian's standard deviation of 1.1 meV, which is four spacings of the lower half of the modes. The modes have Bose–Einstein statistics, and the structure is frozen at every temperature. Anharmonicity, the long free paths of sound waves, any electrons' heat and a film's interfaces are left out.", "known_error": "It usually reads low, and it failed its check on films. For about 55 bulk oxide glasses at room temperature, it gave a median 0.8 of the measured value, and 0.65 to 1.1 for eight in ten. About a quarter of those were measured as diffusivities, which we multiplied by our own heat capacities. For 19 oxide and nitride films the median was 0.8 too, but that range was 0.5 to 1.6, and it predicted the changes between one laboratory's films no better than assuming none. In–Zn and In–Ga–Zn oxides read 0.45 to 0.75, and no oxide of Hf or Zr could be checked. Other temperatures are nearly unchecked, and the cold values can be much lower still, as Si₃N₄'s was at 100 K.", "at_300_k_w_per_m_k": 0.981, "along_x_y_and_z_at_300_k_w_per_m_k": [0.982, 0.921, 1.04], "by_temperature_w_per_m_k": {"100 K": 0.469, "150 K": 0.671, "200 K": 0.814, "250 K": 0.913, "300 K": 0.981, "400 K": 1.06, "500 K": 1.11, "600 K": 1.13}}, "dielectric_response": {"method": "Perturbation theory in r²SCAN+rVV10 by our DFT code, on a shifted 2×2×2 mesh, with the ions' part from the harmonic modes at Γ. One soft mode can dominate that part in a cell.", "known_error": "These weren't themselves checked against measurements. In 356 oxide cells both constants were a median 2% above those of a method in VASP, whose static constant erred by about 25% against measured oxides. That one was 1.6 to 1.8 times too high for five of nine films with much La or Zr, and only 0.4 to 0.6 of the four highest measured constants, those of Nb₂O₅, SrTa₂O₆, LaLuO₃ and a bismuth borate.", "electronic_dielectric_constant": 4.5, "static_dielectric_constant": 22.1, "mean_born_charges_e": {"Hf": 4.96, "O": -2.53, "Y": 3.97, "Zr": 5.01}}, "notes_on_the_results": {"remarks": ["3 of the 6 melts showed Bragg peaks at first, and ended amorphous only when cooled again, faster."]}, "run_times": ["r²SCAN+rVV10 relaxation, perturbation theory with a field and Allen–Feldman sums in our DFT code (101 atoms): 686 s on 16 vCPUs (AMD EPYC)."]}